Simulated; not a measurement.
{"material": "amorphous Al₀.₉Mg₀.₁O₁.₄₅ on Ge", "family": "amorphous insulators on silicon, germanium and other cubic channels", "design": {"channel": "Ge", "host": "Al", "guest": "Mg", "share": 0.1, "nitrogen": 0}, "what": "one cell of amorphous Al₀.₉Mg₀.₁O₁.₄₅", "formula": "Al46Mg5O74", "method": "Quenched from the melt with the learned potential PET-MAD, which also gave the vibrations, and relaxed with its cell in r²SCAN (our DFT code). The gap with vibrations is from one snapshot, so its difference from the gap at rest is noisy. A gap is at Γ. It passes over one filled level for every 20 anions, and up to as many empty ones that are spread over fewer than ten atoms. Our DFT code is version 0.2.0, and VASP is version 6.6.1, in our patched build r10. PET-MAD gives forces in two ways, as the gradient of its energy and by a quicker direct prediction, which needn't agree with it. This cell was quenched with the gradient, and the glasses in the method's own check against measurements with the direct forces. The optical permittivity is from r²SCAN in VASP.", "check_against_measurements": {"summary": "This method failed its check, against internal photoemission from one group on 12 channels and photoemission from seven groups on silicon. Between channels, a change in the insulator's conduction edge over the channel's valence edge was 0.68 eV off (root mean square), where 0.5 was allowed and predicting no change gives 0.70. A change of insulator was 0.69 eV off for electrons, against 0.64, and 0.87 for holes, against 0.92. Without silica, both were about twice as far off as predicting no change. Against internal photoemission, the conduction edges of insulators other than silica lay 0.5 eV too low on silicon, on average, and 0.5 eV too high on germanium. Barriers for holes were 0.7 eV too high on average, and Al₂O₃'s and HfO₂'s on silicon 0.9 to 2.3 eV too high. Nine of the alloy channels weren't compared, SiGe among them. The channel's gap, which the barrier for electrons subtracts, is unchecked, as are the density, the permittivity and the bonds.", "properties": {}}, "caveats": ["By our own rule, a cell is partly crystallised if its cations' strongest Bragg peak is over half a perfect crystal's. Glassy ones have 0.15 to 0.4 of it, and some lie between.", "The hybrid's gaps of these glasses can miss those of real films by about 2 eV either way. Silica's is 9.9 eV against a measured 8.9 (Afanas'ev and Stesmans, 2000)."], "quench_ps": 13.8, "partly_crystallised": false, "density_g_cm3": 2.797, "optical_permittivity_zz": 2.612, "gap_ev": {"r2scan": 4.044, "hse06": 5.125, "dielectric_dependent_pbe0": 7.181, "dielectric_dependent_pbe0_with_vibrations": 7.143}, "cations": {"Al": {"anions_around": 4.391, "median_bond_angstrom": 1.8}, "Mg": {"anions_around": 4.6, "median_bond_angstrom": 2.072}}, "largest_force_left_ev_angstrom": 0.012, "structure_from_learned_potential": {"lattice_angstrom": [[11.518, 0.0, 0.0], [0.0, 11.518, 0.0], [0.0, 0.0, 11.518]], "sites_fractional": [["Al", 0.4671, 0.5394, 0.454], ["O", 0.2547, 0.2907, 0.9413], ["O", 0.7128, 0.9116, 0.5506], ["O", 0.3321, 0.4932, 0.5175], ["Al", 0.1885, 0.2281, 0.639], ["Al", 0.6359, 0.6089, 0.9792], ["O", 0.9695, 0.7502, 0.7285], ["Al", 0.3264, 0.3479, 0.4518], ["Al", 0.7266, 0.5068, 0.5135], ["Al", 0.9034, 0.873, 0.7945], ["Al", 0.6432, 0.0207, 0.0347], ["O", 0.9356, 0.0393, 0.4723], ["O", 0.518, 0.724, 0.9297], ["O", 0.5442, 0.0505, 0.1425], ["O", 0.2686, 0.3528, 0.7129], ["Al", 0.0413, 0.5987, 0.1933], ["Al", 0.32, 0.2483, 0.8155], ["O", 0.3936, 0.5743, 0.738], ["Al", 0.8377, 0.922, 0.4675], ["Al", 0.2837, 0.4928, 0.6619], ["O", 0.6721, 0.176, 0.013], ["Al", 0.0294, 0.6022, 0.7545], ["O", 0.1701, 0.5385, 0.1127], ["O", 0.9657, 0.469, 0.1318], ["O", 0.7416, 0.7219, 0.935], ["O", 0.3638, 0.4774, 0.1923], ["O", 0.8794, 0.443, 0.4688], ["Mg", 0.2389, 0.9704, 0.4126], ["O", 0.5092, 0.7994, 0.513], ["O", 0.717, 0.3935, 0.6303], ["Mg", 0.7188, 0.6122, 0.2156], ["O", 0.1445, 0.6878, 0.2854], ["O", 0.182, 0.319, 0.5077], ["Al", 0.8684, 0.7398, 0.0271], ["O", 0.1775, 0.5965, 0.7028], ["O", 0.0919, 0.8863, 0.3639], ["O", 0.3514, 0.912, 0.9431], ["O", 0.1818, 0.8666, 0.1144], ["O", 0.2544, 0.0927, 0.0958], ["Al", 0.9955, 0.9986, 0.3228], ["Al", 0.4386, 0.608, 0.1921], ["O", 0.0389, 0.6294, 0.5106], ["O", 0.4756, 0.3987, 0.3905], ["Al", 0.6516, 0.7713, 0.5735], ["Al", 0.644, 0.8087, 0.8524], ["Al", 0.7411, 0.8768, 0.2221], ["Mg", 0.5622, 0.2488, 0.4447], ["Al", 0.4492, 0.9992, 0.8605], ["Al", 0.2855, 0.6854, 0.7689], ["Al", 0.3803, 0.7626, 0.9876], ["O", 0.1089, 0.2853, 0.163], ["O", 0.0454, 0.5498, 0.8889], ["O", 0.9803, 0.2579, 0.365], ["O", 0.9233, 0.8023, 0.4947], ["O", 0.4011, 0.2222, 0.4964], ["O", 0.5949, 0.1582, 0.5906], ["Al", 0.4178, 0.8788, 0.6122], ["O", 0.9611, 0.0032, 0.7295], ["O", 0.4336, 0.2686, 0.1102], ["Al", 0.8705, 0.29, 0.4676], ["Al", 0.3347, 0.1982, 0.0245], ["O", 0.694, 0.5007, 0.352], ["O", 0.4159, 0.1438, 0.9004], ["O", 0.757, 0.5401, 0.0556], ["O", 0.7716, 0.9719, 0.0969], ["Al", 0.9843, 0.1006, 0.609], ["Al", 0.1289, 0.6171, 0.9898], ["O", 0.631, 0.5332, 0.8361], ["Al", 0.9836, 0.3497, 0.2293], ["Al", 0.2091, 0.4214, 0.2056], ["O", 0.367, 0.9913, 0.5237], ["O", 0.3609, 0.725, 0.1352], ["O", 0.4634, 0.6453, 0.3424], ["O", 0.1449, 0.0972, 0.3197], ["Al", 0.9937, 0.5253, 0.4121], ["O", 0.0089, 0.6877, 0.0667], ["Al", 0.129, 0.1346, 0.1709], ["O", 0.5683, 0.5527, 0.5677], ["Al", 0.5671, 0.1969, 0.1256], ["Al", 0.7186, 0.2418, 0.644], ["O", 0.5868, 0.2901, 0.245], ["Al", 0.434, 0.3523, 0.243], ["Mg", 0.7848, 0.4665, 0.7811], ["O", 0.3393, 0.8553, 0.3287], ["O", 0.9984, 0.0475, 0.1651], ["Al", 0.9096, 0.6825, 0.5928], ["O", 0.1252, 0.1189, 0.541], ["Al", 0.2429, 0.7897, 0.2262], ["Al", 0.1202, 0.2127, 0.4161], ["O", 0.256, 0.6901, 0.9202], ["Al", 0.5459, 0.592, 0.7229], ["O", 0.5685, 0.5974, 0.1219], ["Al", 0.7151, 0.3599, 0.2927], ["O", 0.6133, 0.8376, 0.2919], ["O", 0.0853, 0.4529, 0.3109], ["O", 0.9041, 0.1201, 0.9396], ["O", 0.8245, 0.3288, 0.1896], ["Al", 0.0243, 0.0991, 0.8382], ["O", 0.7298, 0.2707, 0.4159], ["O", 0.904, 0.5493, 0.6872], ["Al", 0.4297, 0.1111, 0.5996], ["O", 0.1126, 0.0232, 0.9281], ["O", 0.7951, 0.752, 0.1599], ["O", 0.5864, 0.9497, 0.9135], ["O", 0.4888, 0.9877, 0.7089], ["Al", 0.9171, 0.0003, 0.0401], ["O", 0.3127, 0.1479, 0.6993], ["O", 0.595, 0.7411, 0.7153], ["O", 0.3234, 0.8082, 0.6997], ["Al", 0.4817, 0.804, 0.3581], ["O", 0.8234, 0.3552, 0.918], ["O", 0.2873, 0.3155, 0.3031], ["Al", 0.2201, 0.9637, 0.0121], ["O", 0.7582, 0.6591, 0.547], ["Mg", 0.6689, 0.0151, 0.6924], ["O", 0.754, 0.892, 0.7771], ["O", 0.922, 0.8719, 0.9517], ["Al", 0.0338, 0.7437, 0.3914], ["O", 0.9396, 0.6319, 0.3116], ["Al", 0.8458, 0.4233, 0.0545], ["Al", 0.7805, 0.2099, 0.9094], ["O", 0.8681, 0.2108, 0.5968], ["O", 0.0664, 0.1977, 0.7317], ["O", 0.8467, 0.9349, 0.3145], ["O", 0.7233, 0.1681, 0.7764]]}, "structure_after_r2scan": {"lattice_angstrom": [[11.149, 0.014, 0.273], [0.014, 11.723, 0.074], [0.273, 0.074, 11.576]], "sites_fractional": [["Al", 0.4677, 0.5402, 0.4536], ["O", 0.268, 0.303, 0.9369], ["O", 0.7113, 0.9106, 0.5487], ["O", 0.3268, 0.4981, 0.522], ["Al", 0.1939, 0.2263, 0.6327], ["Al", 0.6331, 0.6082, 0.9771], ["O", 0.9692, 0.7445, 0.73], ["Al", 0.321, 0.3554, 0.4621], ["Al", 0.7266, 0.5053, 0.5132], ["Al", 0.9073, 0.8707, 0.7897], ["Al", 0.6447, 0.0157, 0.0413], ["O", 0.942, 0.0362, 0.4662], ["O", 0.515, 0.7258, 0.9289], ["O", 0.5391, 0.046, 0.1507], ["O", 0.2781, 0.3493, 0.7061], ["Al", 0.0416, 0.6046, 0.1957], ["Al", 0.3259, 0.2489, 0.8106], ["O", 0.3914, 0.5759, 0.7395], ["Al", 0.844, 0.9192, 0.466], ["Al", 0.2826, 0.4928, 0.6688], ["O", 0.6699, 0.1707, 0.0184], ["Al", 0.0192, 0.5995, 0.7639], ["O", 0.1726, 0.5382, 0.1074], ["O", 0.9584, 0.4784, 0.1404], ["O", 0.744, 0.7194, 0.9315], ["O", 0.3611, 0.4739, 0.2025], ["O", 0.8803, 0.4435, 0.4701], ["Mg", 0.2427, 0.9794, 0.4172], ["O", 0.5064, 0.7936, 0.516], ["O", 0.7143, 0.3899, 0.6328], ["Mg", 0.7131, 0.6079, 0.2097], ["O", 0.1489, 0.6875, 0.2833], ["O", 0.1695, 0.3251, 0.514], ["Al", 0.8705, 0.7411, 0.0216], ["O", 0.1721, 0.5923, 0.7134], ["O", 0.103, 0.8846, 0.3553], ["O", 0.3469, 0.9127, 0.9398], ["O", 0.1783, 0.8799, 0.1212], ["O", 0.2516, 0.101, 0.0812], ["Al", 0.0049, 0.9987, 0.3149], ["Al", 0.4261, 0.6111, 0.1955], ["O", 0.0454, 0.6291, 0.5089], ["O", 0.4699, 0.3997, 0.3929], ["Al", 0.6533, 0.7702, 0.5712], ["Al", 0.6438, 0.8065, 0.8523], ["Al", 0.75, 0.871, 0.2225], ["Mg", 0.5597, 0.2498, 0.4485], ["Al", 0.4541, 0.0005, 0.8635], ["Al", 0.2812, 0.6861, 0.7688], ["Al", 0.3727, 0.7654, 0.989], ["O", 0.1134, 0.2937, 0.1585], ["O", 0.0257, 0.549, 0.9003], ["O", 0.9875, 0.2628, 0.3609], ["O", 0.9313, 0.804, 0.5023], ["O", 0.3922, 0.2259, 0.5063], ["O", 0.5924, 0.1583, 0.5929], ["Al", 0.4168, 0.8799, 0.615], ["O", 0.9701, 0.9979, 0.7204], ["O", 0.4311, 0.2662, 0.1186], ["Al", 0.875, 0.2928, 0.4674], ["Al", 0.3419, 0.207, 0.0189], ["O", 0.6921, 0.4968, 0.3499], ["O", 0.423, 0.1457, 0.8959], ["O", 0.7524, 0.5345, 0.0496], ["O", 0.7779, 0.9675, 0.0983], ["Al", 0.9913, 0.0983, 0.5984], ["Al", 0.1246, 0.6134, 0.9884], ["O", 0.6271, 0.5323, 0.8368], ["Al", 0.9812, 0.3554, 0.2297], ["Al", 0.207, 0.4238, 0.2013], ["O", 0.3744, 0.9933, 0.5256], ["O", 0.353, 0.7293, 0.137], ["O", 0.4582, 0.6454, 0.3433], ["O", 0.1471, 0.0998, 0.3105], ["Al", 0.9969, 0.5291, 0.4136], ["O", 0.0127, 0.6929, 0.0693], ["Al", 0.1268, 0.1436, 0.1658], ["O", 0.5676, 0.5488, 0.567], ["Al", 0.5654, 0.189, 0.1366], ["Al", 0.7164, 0.241, 0.6461], ["O", 0.5834, 0.2812, 0.2545], ["Al", 0.4297, 0.3479, 0.2504], ["Mg", 0.7814, 0.4586, 0.7824], ["O", 0.3414, 0.8598, 0.3318], ["O", 0.9979, 0.0545, 0.1602], ["Al", 0.913, 0.68, 0.595], ["O", 0.1404, 0.1201, 0.528], ["Al", 0.2365, 0.805, 0.2339], ["Al", 0.1386, 0.223, 0.4023], ["O", 0.2505, 0.6922, 0.9201], ["Al", 0.548, 0.592, 0.7225], ["O", 0.5604, 0.5995, 0.1202], ["Al", 0.7141, 0.3579, 0.2922], ["O", 0.6182, 0.8352, 0.2977], ["O", 0.0861, 0.4576, 0.3076], ["O", 0.8986, 0.1152, 0.9305], ["O", 0.8255, 0.3252, 0.1845], ["Al", 0.0227, 0.0935, 0.8284], ["O", 0.7316, 0.2746, 0.4172], ["O", 0.9007, 0.5477, 0.6892], ["Al", 0.4297, 0.1097, 0.6025], ["O", 0.0981, 0.0208, 0.9336], ["O", 0.7936, 0.7463, 0.1558], ["O", 0.589, 0.9477, 0.9204], ["O", 0.4901, 0.9822, 0.7119], ["Al", 0.931, 0.9995, 0.0306], ["O", 0.3094, 0.1433, 0.7058], ["O", 0.5978, 0.738, 0.7149], ["O", 0.3119, 0.8087, 0.6972], ["Al", 0.4812, 0.8009, 0.3625], ["O", 0.8256, 0.3512, 0.9183], ["O", 0.2763, 0.3085, 0.3167], ["Al", 0.2159, 0.9699, 0.0123], ["O", 0.7614, 0.6566, 0.5435], ["Mg", 0.6732, 0.0133, 0.6899], ["O", 0.7551, 0.8906, 0.7724], ["O", 0.9248, 0.8697, 0.9445], ["Al", 0.0378, 0.7444, 0.3923], ["O", 0.9386, 0.6365, 0.319], ["Al", 0.8509, 0.4253, 0.0493], ["Al", 0.7774, 0.2093, 0.909], ["O", 0.8694, 0.2063, 0.5914], ["O", 0.0652, 0.1936, 0.7236], ["O", 0.8582, 0.9238, 0.313], ["O", 0.7183, 0.1695, 0.7782]]}, "run_times": ["r²SCAN and HSE06 on the channel's crystal in our DFT code (8 atoms): 44 s on 16 vCPUs (Intel Xeon).", "melt and quench of the insulator on the channel with PET-MAD, 10 runs (256 atoms): 741 to 1,658 s each on 16 vCPUs (AMD EPYC, Intel Xeon).", "r²SCAN relaxation of the stack in our DFT code, 10 runs (256 atoms): 198 to 446 s each on 16 vCPUs (AMD EPYC, Intel Xeon).", "melt, quench and vibrations of the glass with PET-MAD, on its energy's gradient, 6 runs (125 atoms): 2,507 to 2,859 s each on 4 vCPUs (Intel Xeon).", "r²SCAN relaxation of the glass in our DFT code, 6 runs (125 atoms): 58 to 301 s each on 16 vCPUs (AMD EPYC, Intel Xeon).", "levels of the glass in our DFT code, once with HSE06 and twice with dielectric-dependent PBE0, 6 runs (125 atoms): 125 to 426 s each on 16 vCPUs (AMD EPYC, Intel Xeon)."]}